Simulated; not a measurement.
{"formula": "La3RuBi", "space_group": "Pm", "property": "electric field gradients and quadrupole couplings", "method": {"name": "r²SCAN+rVV10", "program": "dft", "known_error": "In our tests on 74 crystals, none a known magnet or with a U, 83 quadrupole couplings lay typically 10% from the measured ones, but small ones can be far off, and in four salts with nearly degenerate d orbitals Fe's Mössbauer splittings were mostly 1.6 to 3 times too large."}, "notes": ["The gradients are for atoms at rest. Vzz is the tensor's principal value of largest size. A coupling is the size of eQVzz/h, for the isotope's tabulated quadrupole moment Q (Stone, IAEA, INDC(NDS)-0833, 2021, and for Bi arXiv:2503.19488). A site's number counts its element's sites in the structure's order. The gradients are calculated with harder PAW data than usual, which can change the gradients at elements other than Bi by about a tenth.", "Spin–orbit coupling is left out, which can move the gradients at and beside Bi. In our tests it moved some heavy elements' by next to nothing, and Bi's in Bi₂Se₃ by over half.", "The gradients are those of the magnetic state, whose order, uneven filling of the orbitals or slight distortion can give a site a gradient or an asymmetry that the structure's symmetry forbids. Where it makes a site's atoms differ, the largest is given. An NQR line leaves out the hyperfine field of that order, which would split it.", "The remaining notes are on the crystal's structure and ground state.", "r²SCAN+rVV10 can give a metal moments that are too large, or that the real one lacks, and can choose the wrong order."], "caution": "Some of these results are doubtful; see the notes after them.", "structure": {"cell": {"a": 8.678, "b": 4.614, "c": 8.856, "beta": 119.72}, "sites": [["La", "1a", 0, 0, 0], ["La", "1a", 0.1972, 0, 0.5684], ["La", "1a", 0.5627, 0, 0.1433], ["La", "1b", 0.329, 0.5, 0.3162], ["La", "1b", 0.5938, 0.5, 0.837], ["La", "1b", 0.7987, 0.5, 0.5768], ["Ru", "1a", 0.4728, 0, 0.4144], ["Ru", "1a", 0.707, 0, 0.7443], ["Bi", "1b", 0.2311, 0.5, 0.8797], ["Bi", "1b", 0.9126, 0.5, 0.2638]], "relaxed_in": "r²SCAN+rVV10", "starting_structure": "a calculated one from the Alexandria database"}, "values": {"sites": {"La1": {"Vzz_1e21_V_per_m2": 21.7, "asymmetry": 0.37, "isotope": "139La", "quadrupole_coupling_size_MHz": 108, "highest_NQR_line_MHz": 22.8}, "La2": {"Vzz_1e21_V_per_m2": 4.54, "asymmetry": 0.68, "isotope": "139La", "quadrupole_coupling_size_MHz": 22.6, "highest_NQR_line_MHz": 4.61}, "La3": {"Vzz_1e21_V_per_m2": 7.47, "asymmetry": 0.62, "isotope": "139La", "quadrupole_coupling_size_MHz": 37.2, "highest_NQR_line_MHz": 7.65}, "La4": {"Vzz_1e21_V_per_m2": 22.5, "asymmetry": 0.71, "isotope": "139La", "quadrupole_coupling_size_MHz": 112, "highest_NQR_line_MHz": 22.7}, "La5": {"Vzz_1e21_V_per_m2": -6.35, "asymmetry": 0.08, "isotope": "139La", "quadrupole_coupling_size_MHz": 31.6, "highest_NQR_line_MHz": 6.77}, "La6": {"Vzz_1e21_V_per_m2": -5.24, "asymmetry": 0.35, "isotope": "139La", "quadrupole_coupling_size_MHz": 26.1, "highest_NQR_line_MHz": 5.53}, "Ru1": {"Vzz_1e21_V_per_m2": 17.0, "asymmetry": 0.41, "isotope": "101Ru", "quadrupole_coupling_size_MHz": 189, "highest_NQR_line_MHz": 55.1}, "Ru2": {"Vzz_1e21_V_per_m2": -10.7, "asymmetry": 0.2, "isotope": "101Ru", "quadrupole_coupling_size_MHz": 119, "highest_NQR_line_MHz": 35.6}, "Bi1": {"Vzz_1e21_V_per_m2": -5.65, "asymmetry": 0.69, "Vzz_axis": "towards a neighbouring La", "isotope": "209Bi", "quadrupole_coupling_size_MHz": 57.6, "highest_NQR_line_MHz": 9.23}, "Bi2": {"Vzz_1e21_V_per_m2": 2.8, "asymmetry": 0.83, "Vzz_axis": "along b", "isotope": "209Bi", "quadrupole_coupling_size_MHz": 28.5, "highest_NQR_line_MHz": 4.48}}}, "ground_state": {"method": "r²SCAN+rVV10", "program": "dft", "energy_above_hull_meV_per_atom": 60, "magnetic_order": "antiferromagnetic"}, "notes_on_the_results": {"notes": ["By Löwdin's projections, Bi1's p orbital along the axis of Vzz holds 1.26 electrons, and the two across it 1.27 each on average; Bi2's p orbital along the axis of Vzz holds 1.29 electrons, and the two across it 1.26 each on average. These counts move charge from anions to cations, so they compare only between sites with like neighbours, and to about 0.03 electron. In our tests an imbalance of under 0.2 electron followed the gradient poorly.", "At La1, La2, La3, La4, La5, La6, Ru1 and Ru2, a coarser mesh of k-points may change the gradient by up to a quarter, or by 0.04 × 10²¹ V/m² where it is small.", "Where the asymmetry is near 1, Vzz's sign and axis say little.", "The remaining notes are on the crystal's structure and ground state.", "The crystal lies 60 meV per atom above another structure of this formula, one built by analogy with a form of La₃RuSb, in space group Pnma."]}, "run_times": {"this_property": ["r²SCAN+rVV10 single point with electric field gradients, 2 runs (20 atoms, spin-polarised, 800 eV cutoff): 34 min (144 k-points) and 2.4 h (300 k-points) on 16 vCPUs (Intel Xeon).", "r²SCAN+rVV10 single point (20 atoms, 144 k-points, spin-polarised): 9.6 min on 16 vCPUs (Intel Xeon).", "Together these used 51 vCPU-hours."]}}